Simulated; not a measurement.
{"formula": "Cu7ZnSi2", "space_group": "I4/mmm", "property": "orbital make-up of the electronic states", "method": {"name": "r²SCAN, with Löwdin's projections of the states", "program": "our DFT code", "known_error": "In our tests on 61 crystals, our DFT code and VASP agreed within 0.05 eV on a centre and 1 point on a share nine times in ten, but another choice of orbitals often changes a share by 10 to 60% of itself, and typically moves a centre by 0.1 eV, or by 0.3 for an early metal's d and 0.7 for a metal's p."}, "notes": ["Our DFT code projects the states on free atoms' orbitals, made orthogonal by Löwdin's method, and our own script averages over energy, so counts and shares are approximate.", "A shell's centre is the mean energy of the middle 80% of its filled states, over all its element's atoms, and its marks are the means around their 10% and 90% points. Its count includes its share of the bonds, so a formally empty shell has one too.", "In our tests against measurement (in arXiv:1505.05245 and arXiv:2007.11150), r²SCAN put the d states of Zn and Cd 1.6 to 3.2 eV too high.", "Energies are from the Fermi level, and states are counted down to −12 eV, or −17 for Zn 3d and Si 3p. A shell may have gaps between its marks, so its centre is a mean and needn't be a level. Weight in a distant band can pull a mark far out, and the centre too.", "Densities of states are of both spins, and are converged to about 5%, except beside narrow peaks and in dips. Those at the Fermi level are averaged over about 0.1 eV, so beside a steep edge they take in its tail."], "caution": "Some of these results are doubtful; see the notes after them.", "structure": {"cell": {"a": 3.966, "c": 16.565}, "sites": [["Cu", "2a", 0, 0, 0], ["Cu", "4d", 0, 0.5, 0.25], ["Cu", "8g", 0, 0.5, 0.0936], ["Zn", "2b", 0, 0, 0.5], ["Si", "4e", 0, 0, 0.1684]], "relaxed_in": "r²SCAN", "starting_structure": "a calculated one from the Alexandria database"}, "values": {"filled_shells": {"Cu 3d": {"electrons_per_atom": 9.7, "centre_eV": -3.47, "lower_mark_eV": -4.8, "upper_mark_eV": -2.4}, "Zn 3d": {"electrons_per_atom": 10.0, "centre_eV": -7.64, "lower_mark_eV": -7.8, "upper_mark_eV": -7.1}, "Si 3p": {"electrons_per_atom": 3.6, "centre_eV": -3.92, "lower_mark_eV": -6.6, "upper_mark_eV": -0.7}}, "states_at_the_fermi_level_per_eV_per_atom": 0.25, "mean_states_per_eV_per_atom_in_ranges_from_the_fermi_level": {"−1.5 to 0 eV": 0.38, "−0.3 to 0 eV": 0.27, "0 to 0.3 eV": 0.25, "0 to 1.5 eV": 0.26}, "shares_at_the_fermi_level_percent": {"Si 3p": 32, "Cu 3d": 25, "the rest": 43}, "states_at_the_fermi_level_per_eV_per_atom_of_its_element": {"Cu 3d": 0.091, "Zn 3d": 0.004, "Si 3p": 0.41}}, "ground_state": {"method": "r²SCAN", "program": "our DFT code", "energy_above_hull_meV_per_atom": 87, "magnetic_order": "none"}, "notes_on_the_results": {"notes": ["Within 1.5 eV of the Fermi level the density of states, per eV and atom and averaged over about 0.1 eV, is highest (0.48) at the lower end of that range. Within 1.5 eV of the Fermi level it is lowest (0.21) at the upper end of that range.", "The rest of the states lies in shells that aren't named, such as most elements' outer s, or in no orbital, as between the atoms. At the Fermi level it is so large that the named shells are a poor description. Most metals' empty p shells aren't projected on, so their neighbours' counts and shares take in part of that weight."]}, "run_times": {"this_property": ["Our DFT code, r²SCAN single point with density of states (10 atoms, 9×9×9 k-mesh, 17×17×17 k-mesh for the density of states): 49 s on 16 vCPUs (Intel Xeon)."]}}